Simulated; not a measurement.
{"formula": "Ca4PdGa3", "space_group": "Pmm2", "property": "orbital make-up of the electronic states", "method": {"name": "r²SCAN, with Löwdin's projections of the states", "program": "our DFT code", "known_error": "In our tests on 61 crystals, our DFT code and VASP agreed within 0.05 eV on a centre and 1 point on a share nine times in ten, but another choice of orbitals often changes a share by 10 to 60% of itself, and typically moves a centre by 0.1 eV, or by 0.3 for an early metal's d and 0.7 for a metal's p."}, "notes": ["Our DFT code projects the states on free atoms' orbitals, made orthogonal by Löwdin's method, and our own script averages over energy, so counts and shares are approximate.", "A shell's centre is the mean energy of the middle 80% of its filled states, over all its element's atoms, and its marks are the means around their 10% and 90% points. Its count includes its share of the bonds, so a formally empty shell has one too.", "Energies are from the Fermi level, and states are counted down to −12 eV, or −17 for Ga 4s and Ga 4p. A shell may have gaps between its marks, so its centre is a mean and needn't be a level. Weight in a distant band can pull a mark far out, and the centre too.", "Densities of states are of both spins, and are converged to about 5%, except beside narrow peaks and in dips. Those at the Fermi level are averaged over about 0.1 eV, so beside a steep edge they take in its tail.", "The rest of the states lies in shells that aren't named, such as most elements' outer s, or in no orbital, as between the atoms. Most metals' empty p shells aren't projected on, so their neighbours' counts and shares take in part of that weight.", "The empty d shell of Ca is projected on for the shares, and not for the counts.", "The d shell of Ca is wide enough to take in part of the neighbours' states, so its weight at the Fermi level can be too high."], "structure": {"cell": {"a": 4.231, "b": 4.333, "c": 11.168}, "sites": [["Ca", "1a", 0, 0, 0], ["Ca", "1b", 0, 0.5, 0.2911], ["Ca", "1c", 0.5, 0, 0.5081], ["Ca", "1d", 0.5, 0.5, 0.7905], ["Pd", "1a", 0, 0, 0.7046], ["Ga", "1b", 0, 0.5, 0.5888], ["Ga", "1c", 0.5, 0, 0.2153], ["Ga", "1d", 0.5, 0.5, 0.0783]], "relaxed_in": "r²SCAN", "starting_structure": "a calculated one from the Alexandria database"}, "values": {"filled_shells": {"Pd 4d": {"electrons_per_atom": 9.6, "centre_eV": -3.23, "lower_mark_eV": -3.7, "upper_mark_eV": -2.4}, "Ga 4s": {"electrons_per_atom": 1.5, "centre_eV": -6.01, "lower_mark_eV": -7.7, "upper_mark_eV": -2.3}, "Ga 4p": {"electrons_per_atom": 2.9, "centre_eV": -1.68, "lower_mark_eV": -4.6, "upper_mark_eV": -0.3}}, "states_at_the_fermi_level_per_eV_per_atom": 0.51, "mean_states_per_eV_per_atom_in_ranges_from_the_fermi_level": {"−1.5 to 0 eV": 0.54, "−0.3 to 0 eV": 0.53, "0 to 0.3 eV": 0.57, "0 to 1.5 eV": 0.63}, "shares_at_the_fermi_level_percent": {"Ga 4p": 49, "Ca 3d": 32, "Pd 4d": 4, "Ga 4s": 2, "the rest": 14}, "states_at_the_fermi_level_per_eV_per_atom_of_its_element": {"Ca 3d": 0.33, "Pd 4d": 0.15, "Ga 4s": 0.028, "Ga 4p": 0.66}}, "ground_state": {"method": "r²SCAN", "program": "our DFT code", "energy_above_hull_meV_per_atom": 26, "magnetic_order": "none"}, "notes_on_the_results": {"notes": ["Within 1.5 eV of the Fermi level the density of states, per eV and atom and averaged over about 0.1 eV, is highest (0.73) at −0.60 eV. Within 1.5 eV of the Fermi level it is lowest (0.40) at −1.25 eV."]}, "run_times": {"this_property": ["Our DFT code, r²SCAN single point with density of states, 2 runs (8 atoms, 288 k-points, 1,440-point k-mesh for the density of states): 44 to 47 s each on 16 vCPUs (AMD EPYC).", "Of these, the runs added for the analysis of the shells (methods run: r²SCAN) used 13 vCPU-minutes.", "Of these, the runs added for the analysis of the Fermi level (methods run: r²SCAN) used 12 vCPU-minutes.", "A calculation may also rest on runs that weren't added for it."]}}